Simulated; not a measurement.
{"formula": "Rb2Li2GeO4", "space_group": "P-1", "property": "orbital make-up of the electronic states", "method": {"name": "r²SCAN, with Löwdin's projections of the states", "program": "our DFT code", "known_error": "In our tests on 61 crystals, our DFT code and VASP agreed within 0.05 eV on a centre and 1 point on a share nine times in ten, but another choice of orbitals often changes a share by 10 to 60% of itself, and typically moves a centre by 0.1 eV, or by 0.3 for an early metal's d and 0.7 for a metal's p."}, "notes": ["Our DFT code projects the states on free atoms' orbitals, made orthogonal by Löwdin's method, and our own script averages over energy, so counts and shares are approximate.", "A shell's centre is the mean energy of the middle 80% of its filled states, over all its element's atoms, and its marks are the means around their 10% and 90% points. Its count includes its share of the bonds, so a formally empty shell has one too.", "What a shell has below the lowest energy that is counted, as in the 2s bands of N, O and F, is left out, so its count can be short.", "Energies are from the valence-band top, and states are counted down to −12 eV, or −17 for Rb 4p and Ge 4s. A shell may have gaps between its marks, so its centre is a mean and needn't be a level. Weight in a distant band can pull a mark far out, and the centre too.", "The shares of the highest filled and the lowest empty state are means over any states that are degenerate with them. Those within 0.3 eV can differ, since a flatter band nearby can outweigh that state.", "These states are calculated without spin–orbit coupling, which would split Rb 4p.", "The remaining notes are on the crystal's structure and ground state.", "The gap in r²SCAN is typically 20 to 30% too narrow, by our tests."], "caution": "Some of these results are doubtful; see the notes after them.", "structure": {"cell": {"a": 5.596, "b": 5.727, "c": 8.802, "alpha": 83.55, "beta": 74.19, "gamma": 85.35}, "sites": [["Rb", "2i", 0.0275, 0.1505, 0.2695], ["Rb", "2i", 0.2867, 0.7236, 0.0217], ["Li", "2i", 0.195, 0.5898, 0.4203], ["Li", "2i", 0.4273, 0.1836, 0.4392], ["Ge", "2i", 0.3556, 0.3148, 0.7235], ["O", "2i", 0.1327, 0.3595, 0.6103], ["O", "2i", 0.2285, 0.2015, 0.9179], ["O", "2i", 0.401, 0.8673, 0.3916], ["O", "2i", 0.4874, 0.4284, 0.2779]], "relaxed_in": "r²SCAN", "starting_structure": "a calculated one from the Materials Project"}, "values": {"filled_shells": {"Rb 4p": {"electrons_per_atom": 6.0, "centre_eV": -9.55, "lower_mark_eV": -10.0, "upper_mark_eV": -8.9}, "Ge 4s": {"electrons_per_atom": 0.6, "centre_eV": -5.85, "lower_mark_eV": -6.3, "upper_mark_eV": -5.8}, "Ge 4p": {"electrons_per_atom": 1.0, "centre_eV": -3.03, "lower_mark_eV": -3.7, "upper_mark_eV": -2.2}, "O 2p": {"electrons_per_atom": 5.2, "centre_eV": -1.39, "lower_mark_eV": -3.9, "upper_mark_eV": -0.3}}, "shares_within_0.3_eV_of_the_valence_band_top_percent": {"O 2p": 97, "the rest": 3}, "shares_within_0.3_eV_of_the_conduction_band_bottom_percent": {"O 2p": 8, "Ge 4s": 5, "Ge 4p": 1, "the rest": 87}, "shares_of_the_highest_filled_state_percent": {"O 2p": 97, "the rest": 3}, "shares_of_the_lowest_empty_state_percent": {"O 2p": 6, "Ge 4s": 4, "the rest": 90}}, "ground_state": {"method": "r²SCAN", "program": "our DFT code", "energy_above_hull_meV_per_atom": 0, "magnetic_order": "none"}, "notes_on_the_results": {"notes": ["The highest energy at which Rb 4p holds most of the states is −8.69 eV, and the next band begins 2.65 eV above that.", "The rest of the states lies in shells that aren't named, such as most elements' outer s, or in no orbital, as between the atoms. At the conduction-band bottom it is so large that the named shells are a poor description. Most metals' empty p shells aren't projected on, so their neighbours' counts and shares take in part of that weight."]}, "run_times": {"this_property": ["Our DFT code, r²SCAN single point with density of states (18 atoms, 75 k-points, 770-point k-mesh for the density of states): 47 s on 16 vCPUs (AMD EPYC)."]}}